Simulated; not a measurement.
{"formula": "NH4MnPO4·H2O", "space_group": "Pmn2_1", "property": "piezoelectric response", "method": {"name": "r²SCAN+U+rVV10 (U = 1.7 eV on Mn), from the Berry phases and stresses of strained cells, the Born charges and the vibrations at Γ, at 0 K", "program": "dft", "known_error": "In our tests of r²SCAN on three crystals like wurtzite, d₃₃ was 2 to 20% from the measured one, and a soft crystal's coefficients, or those whose electrons' and atoms' parts largely cancel, can be much further off; none of those tests was on a magnet."}, "notes": ["The remaining notes are on the crystal's structure and ground state.", "In our tests on oxides of divalent Mn or Ni, the gap in r²SCAN with a U was mostly too narrow, by up to 1.8 eV.", "r²SCAN+U+rVV10 can choose the wrong magnetic order, or give one to a crystal that really has none."], "structure": {"cell": {"a": 5.701, "b": 8.806, "c": 4.826}, "sites": [["N", "2a", 0, 0.0271, 0], ["H", "2a", 0, 0.9576, 0.1754], ["H", "2a", 0, 0.9623, 0.8184], ["H", "4b", 0.1358, 0.3013, 0.566], ["H", "4b", 0.1487, 0.0929, 1.004], ["Mn", "2a", 0, 0.4753, 0.1212], ["P", "2a", 0, 0.7005, 0.5533], ["O", "2a", 0, 0.2885, 0.4448], ["O", "2a", 0, 0.6689, 0.8628], ["O", "2a", 0, 0.8728, 0.501], ["O", "4b", 0.2164, 0.6263, 0.4087]], "relaxed_in": "r²SCAN+U+rVV10 (U = 1.7 eV on Mn)", "starting_structure": "a measured one, of the deuterated compound, from the Crystallography Open Database"}, "values": {"largest_longitudinal_e_C_per_m2": null, "largest_longitudinal_d_pC_per_N": null, "largest_shear_d_pC_per_N": null, "size_of_hydrostatic_d_pC_per_N": null, "largest_longitudinal_g_mV_m_per_N": null, "largest_thickness_coupling_k2_percent": null, "largest_shear_thickness_coupling_k2_percent": null, "largest_clamped_film_e31f_C_per_m2": null, "largest_harvesting_figure_GPa": null, "e_C_per_m2": null, "d_pC_per_N": null}, "ground_state": {"method": "r²SCAN+U+rVV10", "program": "dft", "energy_above_hull_meV_per_atom": 0, "magnetic_order": "antiferromagnetic"}, "notes_on_the_results": {"notes": ["No reliable coefficients were found. A vibration at Γ is imaginary, at 92i cm⁻¹, so in r²SCAN+U+rVV10 the crystal would distort, unless zero-point motion or heat holds it. The response to a strain is given only at a minimum. That vibration's kinetic energy is 35% H, 32% N and 31% O. Moving the atoms along the vibration at 92i cm⁻¹ would lower the space group to Pc."]}, "run_times": {"this_property": ["r²SCAN+U+rVV10 finite-difference Γ-point phonons with their ground state (28 atoms, 36 k-points, spin-polarised): 11 min on 16 vCPUs (Intel Xeon).", "r²SCAN+U+rVV10 single point with Berry-phase polarisation, 51 runs (28 atoms, 60 k-points, spin-polarised): 10 to 48 s each on 16 vCPUs (Intel Xeon), summing to 16 min.", "HSE06 single point (28 atoms, 12 k-points, spin-polarised): 83 s on 16 vCPUs (Intel Xeon).", "HSE06 DFPT permittivity and Born charges with their ground state (28 atoms, 12 k-points, further k-points of its own for the field's response, spin-polarised): 12 min on 16 vCPUs (Intel Xeon).", "Together these used 11 vCPU-hours."]}}